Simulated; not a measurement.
{"formula": "ThPuCl6", "space_group": "R-3", "property": "relaxed structure and formation energy", "method": {"name": "r²SCAN+rVV10", "program": "dft", "known_error": "On compounds of Pa to Cm in our tests, with or without rVV10, it missed over 50 measured formation enthalpies by 0.07 to 0.08 eV per atom and 147 volumes by 2.2% on average."}, "notes": ["A learned potential took the relaxation's first steps, and DFT finished it. No distortion of lower symmetry was looked for, except any that an order of spins or orbitals brings, so the crystal may be unstable against one.", "The values with spin–orbit coupling rest on a further run, with no atom moved and the spins started along c. All the others leave it out. With Pa to Cm we haven't tested the coupling's effect on the formation energy against measurement, and it can differ much between functionals and between programs.", "The hull is built from a list of measured and predicted phases of these elements, in the same method. Most of those were relaxed by a learned potential and then loosely by DFT, which in a few left the potential's cell as it was.", "In our tests the cohesive energies of Th to Cm missed by up to 1 eV per atom.", "The density takes Pu's mass number as 244.", "The formation energy is relative to fcc Th, distorted δ-Pu (not its usual form, antiferromagnetic in r²SCAN+rVV10, unlike the real metal) and Cl₂ molecules.", "Our list of phases has no other structure of this formula, so none was compared.", "A partly filled 5f shell has several states in r²SCAN, and a calculation can end in one that is up to 0.1 eV per atom above the lowest, with another gap and another ranking of the magnetic orders.", "The moments on plutonium are the spins alone, without the orbital moment, which opposes the spin and is usually as large or larger. The real moments on plutonium, and their order, may be quite different, or they may vanish. With five 5f electrons plutonium's real moment is about 1 μB at most, and with six it is zero, so a larger spin here doesn't mean a larger real moment.", "Thorium and plutonium have no stable isotopes, so this crystal is radioactive.", "Its two gaps alone don't show whether spin–orbit coupling has inverted the bands.", "With spin–orbit coupling a gap in r²SCAN+rVV10 is usually too narrow, unless the bands are inverted, so it needn't be nearer the real one than the gap without.", "r²SCAN+rVV10 can choose the wrong magnetic order, or give one to a crystal that really has none."], "caution": "Some of these results are doubtful; see the notes after them.", "values": {"formation_energy_eV_per_atom": -2.408, "energy_above_hull_meV_per_atom": 103, "cohesive_energy_eV_per_atom": 4.65, "band_gap_eV": 0.35, "gap_is_direct": true, "least_direct_gap_eV": 0.35, "density_g_per_cm3": 4.68, "volume_Å3_per_atom": 30.55, "magnetic_order": "ferromagnetic", "kind_of_order_is_decided_in_this_method": true, "net_moment_μB_per_formula_unit": 6.0, "formation_energy_with_spin_orbit_eV_per_atom": -2.366, "band_gap_with_spin_orbit_eV": 0.24, "dimensions_of_bonding": 3, "is_polar": false, "nearest_neighbours_Å": {"Th–Cl": 2.7, "Pu–Cl": 2.83}, "neighbours": {"Th": "6 Cl at 2.70 Å [ThCl₆ octahedron]", "Pu": "6 Cl at 2.83 Å [PuCl₆ octahedron]", "Cl": "1 Th at 2.70 Å and 1 Pu at 2.83 Å"}, "lowest_mixture_of_other_formulas": [{"formula": "ThCl4", "space_group": "I4_1/a", "share_of_atoms": 0.547, "formation_energy_eV_per_atom": -2.589, "structure_is_from": "the Materials Project"}, {"formula": "Pu2Cl5", "space_group": "C2/c", "share_of_atoms": 0.438, "formation_energy_eV_per_atom": -2.505, "structure_is_from": "OQMD"}, {"formula": "Th", "share_of_atoms": 0.016}], "energy_above_that_mixture_meV_per_atom": 103}, "structure": {"cell": {"a": 6.653, "c": 19.127}, "sites": [["Th", "3a", 0, 0, 0], ["Pu", "3b", 0, 0, 0.5], ["Cl", "18f", 0.0112, 0.3254, 0.7482]], "relaxed_in": "r²SCAN+rVV10", "before_relaxation": {"source": "a calculated one from the Alexandria database", "space_group": "R-3", "cell": {"a": 6.993, "c": 19.278}, "sites": [["Th", "3a", 0, 0, 0], ["Pu", "3b", 0, 0, 0.5], ["Cl", "18f", 0.0092, 0.3572, 0.7482]]}}, "notes_on_the_results": {"notes": ["Through its 6 Cl, Th shares corners with 6 Pu. Through its 6 Cl, Pu shares corners with 6 Th.", "A distortion to a lower symmetry strains the crystal by up to 1.2% and shifts atoms by up to 0.03 Å, which is averaged out in the structure that is given.", "The band gap is direct, at the zone-boundary point k = (0.5, 0, 0.5). Both edges of the gap belong to the majority spin. r²SCAN puts the filled 5f levels of plutonium too high and the empty ones too low, so the real gap may be much wider than r²SCAN's, as it was by 1.5 to 2 eV in our tests of three dioxides. Here k is in the reciprocal axes of the conventional cell."]}, "run_times": {"relaxation_and_ground_state": ["The learned potential PET-OMat, first guess at the structure, which DFT may not use (8 atoms): 8 s on 4 vCPUs (AMD EPYC).", "r²SCAN+rVV10 single point, 6 runs (8 atoms, spin-polarised): from 40 s (4×4×4 k-mesh, light settings) to 1.7 min (50 k-points) on 4 vCPUs (Intel Xeon), summing to 5.7 min.", "r²SCAN+rVV10 single point, 16 runs (spin-polarised): from 13 s (8 atoms, 4×4×4 k-mesh, light settings) to 5.0 min (16 atoms, 96 k-points) on 16 vCPUs (Intel Xeon), summing to 17 min.", "r²SCAN+rVV10 relaxation, 3 runs (spin-polarised): from 2.5 min (8 atoms, 196 k-points, 7 steps) to 6.0 min (16 atoms, 48 k-points, 7 steps) on 16 vCPUs (Intel Xeon), summing to 12 min.", "r²SCAN+rVV10 single point with band energies, 3 runs (8 atoms, spin-polarised): from 53 s (48 k-points, bands at 17 k-points) to 1.9 min (180 k-points, bands at 259 k-points) on 16 vCPUs (Intel Xeon), summing to 4.3 min.", "r²SCAN+rVV10+SOC single point with band energies, 2 runs (8 atoms, 48 k-points): 12 min (bands at 17 k-points) and 13 min (with a search for the band edges over many further k-points) on 16 vCPUs (Intel Xeon).", "Together these used 16 vCPU-hours."]}}